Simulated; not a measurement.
{"formula": "Mn2Co5GeB2", "space_group": "P4/mbm", "property": "plasma frequency and Fermi velocity", "method": {"name": "r²SCAN", "program": "The DFT code and BoltzTraP2 26.3.1", "known_error": "In our tests on 28 metals, its plasma frequencies missed the measured ones by 13% in the median and were mostly too high, most of all in the magnets Fe and FeSn, at 1.7 and 2.6 times the measured."}, "notes": ["BoltzTraP2 interpolated the bands from 693 irreducible k-points. The sums over the Fermi surface are at 300 K, without spin–orbit coupling. The plasma frequency is Drude's, unscreened. All electrons are taken to have one mean free path λ, which isn't calculated. Correlations that make electrons heavier are left out.", "These are the figures of the magnetic order that is given, and can change much with that order.", "The remaining notes are on the crystal's structure and ground state.", "r²SCAN puts the magnetic metals Cr, Fe and Co too low in energy beside many of their compounds, so one that has been made can seem unstable, most of all where that element is among its competing phases.", "r²SCAN can give a metal moments that are too large, or that the real one lacks, and can choose the wrong order."], "structure": {"cell": {"a": 8.479, "c": 2.825}, "sites": [["Mn", "4g", 0.1755, 0.6755, 0], ["Co", "2c", 0, 0.5, 0.5], ["Co", "8j", 0.0694, 0.2167, 0.5], ["Ge", "2a", 0, 0, 0], ["B", "4g", 0.3768, 0.8768, 0]], "relaxed_in": "r²SCAN", "starting_structure": "a calculated one from the Alexandria database"}, "values": {"plasma_frequency_eV": 2.72, "rms_fermi_velocity_1e5_m_per_s": 2.47, "resistivity_times_mean_free_path_1e-16_ohm_m2": 17.9, "lowest_plasma_frequency_eV": 2.21, "highest_plasma_frequency_eV": 3.52, "resistivity_times_mean_free_path_along_best_axis_1e-16_ohm_m2": 10.9, "resistivity_times_mean_free_path_along_worst_axis_1e-16_ohm_m2": 26.6, "spin_polarisation_of_current_percent": 37}, "ground_state": {"method": "r²SCAN", "program": "dft", "energy_above_hull_meV_per_atom": 21, "magnetic_order": "ferromagnetic"}, "notes_on_the_results": {"notes": ["The plasma frequency is 2.21 eV in the ab plane and 3.52 along c, with a root mean square of 2.72.", "The resistivity times λ is 26.6 × 10⁻¹⁶ Ω m² in the ab plane and 10.9 along c, with a harmonic mean of 17.9.", "The mean plasma frequency is 2.25 eV for the majority spin and 1.53 eV for the minority spin, which add in squares. In these sums the two spins have 0.27 and 0.20 states per eV and atom, with root-mean-square velocities of 2.72 and 2.11 × 10⁵ m/s. With one relaxation time, the current's spin polarisation is 37%, in favour of the majority spin."]}, "run_times": {"this_property": ["r²SCAN single point with band energies, 12 runs (20 atoms, 450 k-points, spin-polarised): from 24 s (bands at 54 k-points) to 89 s (bands at 160 k-points) on 16 vCPUs, summing to 9.6 min.", "BoltzTraP2, band interpolation and Boltzmann transport, 4 runs (20 atoms, 21 bands): from 7 s (54 irreducible k-points) to 10 s (693 irreducible k-points) on 4 vCPUs (AMD EPYC), summing to 32 s.", "Together these used 2.6 vCPU-hours."]}}